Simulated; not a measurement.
{"formula": "MgPSeS2", "space_group": "C2/m", "property": "point defect", "of": {"defect": "As on S's site"}, "method": {"name": "HSE06 supercell at one k-point, with the atoms held where r²SCAN+rVV10 left them after a search in PBEsol, and corrected for its size", "program": "VASP 6.6.1, with our DFT code for the band gap and the permittivities, and pydefect 0.10.1 for the correction"}, "notes": ["Charges from +3 to −1 were calculated, in a supercell of 50 atoms whose images lie 10.6 Å apart. There, at one mean-value k-point, away from Γ, VASP relaxed 18 defect structures with PBEsol, and then, with r²SCAN+rVV10, the best at each charge that the defect held. A relaxation stops, often at its first step in the second functional, once it is predicted to gain under 4 meV more in the first or 8 meV in the second, and that gain is counted. One that runs out of steps may have up to 50 meV left. The size correction (after Kumagai and Oba) uses a static permittivity of 4.5 to 9.5 by axis.", "The remaining notes are on the crystal's structure and ground state.", "The gap in r²SCAN+rVV10 is typically 20 to 30% too narrow, by our tests."], "caution": "Some of these results are doubtful; see the notes after them.", "values": {"host_band_gap_eV": 3.45, "stable_charges": [3, 1, 0, -1], "further_charges_may_be_stable": true, "transition_levels": [{"charges": "+3/+1", "above_valence_band_eV": 0.37, "below_conduction_band_eV": 3.08}, {"charges": "+1/0", "above_valence_band_eV": 0.71, "below_conduction_band_eV": 2.74}, {"charges": "0/-1", "above_valence_band_eV": 1.69, "below_conduction_band_eV": 1.76}]}, "structure": {"cell": {"a": 6.222, "b": 10.607, "c": 6.987, "beta": 106.26}, "sites": [["Mg", "4g", 0, 0.1696, 0], ["P", "4i", 0.4397, 0, 0.836], ["Se", "4i", 0.2545, 0, 0.2606], ["S", "8j", 0.2409, 0.3385, 0.239]], "relaxed_in": "r²SCAN+rVV10", "starting_structure": "a calculated one from the Open Quantum Materials Database"}, "ground_state": {"method": "r²SCAN+rVV10", "program": "our DFT code", "energy_above_hull_meV_per_atom": 5, "magnetic_order": "none"}, "notes_on_the_results": {"notes": ["VASP then ran HSE06 on five of the defect's structures and on the perfect cell, with the atoms held. Those are the states that were stable in r²SCAN or might become so, and the hybrid hasn't tested any other charge. The valence-band top is the perfect cell's highest level, moved by r²SCAN's step from its k-point to the true top, and the gap of 3.4 eV is HSE06's by our DFT code.", "As the Fermi level rises through the gap, the defect's charge goes from +3 to +1, then 0, then −1. (+3/+1) lies 0.37 eV above the valence-band top and 3.08 eV below the conduction-band bottom. It takes more than one electron at once, but there the charge +2 lies 0.09 eV higher, so near that a negative U isn't shown. (+1/0) lies 0.71 eV above the valence-band top and 2.74 eV below the conduction-band bottom. (0/−1) lies 1.69 eV above the valence-band top and 1.76 eV below the conduction-band bottom.", "Counting from the valence-band top, the study from r²SCAN+rVV10's energies, in the same gap, has (+3/+1) at 0.30 eV; (+1/0) at 0.67 eV; (0/−1) at 1.69 eV.", "At a charge of −1, it has 1 P at 2.17 Å, where S had 1 P at 2.03 Å, and lies 0.3 Å off the site. At a charge of 0, with one unpaired electron and 64% of the atoms' spin on one As, it has 1 P at 2.24 Å, where S had 1 P at 2.03 Å, and lies 0.3 Å off the site. At a charge of +1, it has 1 P at 2.35 Å, 1 Se at 2.62 Å and 1 Mg at 2.68 Å, where S had 1 P at 2.03 Å and 1 Mg at 2.63 Å, and lies 0.9 Å off the site. At a charge of +3, it has 2 Se at 2.48 to 2.58 Å and 3 S at 2.56 to 2.79 Å, where S had 1 P at 2.03 Å (of which 1 P is now 4.30 Å away), and lies 2.6 Å off the site.", "At a charge of +3 it has moved so far that it is really an interstitial beside a vacancy. Only the nearest neighbours are listed, so longer bonds may be left out.", "HSE06 often makes so wide a gap too narrow, by a few tenths of an eV or, in the widest, by over 2 eV, so levels may lie further from one edge or both than is given, and one just inside the true gap may be missed."], "on_the_method": {"known_error": "Only two deep acceptors' levels were checked, which were 0.06 and 0.13 eV deeper than measured."}}, "run_times": {"this_property": ["Our DFT code, r²SCAN single point, 2 runs (10 atoms): 9 s (45 k-points) and 19 s (180 k-points) on 4 vCPUs (AMD EPYC).", "Our DFT code, r²SCAN single point with band energies (10 atoms, 45 k-points, bands at 99 k-points): 7 s on 16 vCPUs (AMD EPYC).", "Our DFT code, r²SCAN single point with band energies, 2 runs (10 atoms, 45 k-points): 10 s (bands at 11 k-points) and 13 s (bands at 33 k-points) on 4 vCPUs (AMD EPYC).", "Our DFT code, HSE06 single point with band energies (10 atoms, 45 k-points, bands at 3 k-points): 38 s on 16 vCPUs (AMD EPYC).", "Our DFT code, r²SCAN single point with band energies (10 atoms, 100 k-points, bands at 4 k-points): 13 s on 4 vCPUs (Intel Xeon).", "Our DFT code, r²SCAN DFPT Γ-point phonons, permittivity and Born charges with their ground state (10 atoms, 84 k-points, further k-points of its own for the field's response): 57 s on 16 vCPUs (Intel Xeon).", "pydefect, finite-size charge corrections, 23 runs: 2 to 3 s each on 4 vCPUs (AMD EPYC), summing to 57 s.", "Its runs, timed or not, include those on the perfect crystal, and the semilocal search for the defect's structures."]}}